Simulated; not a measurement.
{"reaction": "SiMe4 + H2S → SiMe3(SH) + CH4", "what": "Exchange of Me in tetramethylsilane with H2S, in the gas", "ligands": {"Me": "methyl", "SH": "sulfanyl"}, "about": "Each species is calculated as one uncharged molecule in vacuum, in its lowest form found, whatever its form in a real solid, liquid or vapour. Molecules are chosen to fill series, and some have never been made.", "series": ["Exchange of Me in MMe4 with H2S, in the gas", "Exchange of X in SiX4 with H2S, in the gas", "Exchange of Me in SiMe4 with a co-reactant, in the gas"], "method": {"program": "The DFT code, in Gaussian basis sets, with all electrons and scalar relativity (X2C).", "structures": "Shapes, conformers and spins were searched with the learned potential OrbMol-v2. The lowest few of each spin were then relaxed in PBE0-D3(BJ), which also gave the harmonic vibrations. That used x2c-TZVPPall on C and H, and the energies' basis on other atoms.", "energies": "Single points on those structures, each with a search for lower electronic states, in x2c-TZVPPall (quadruple zeta from K on) with added diffuse functions, and with no counterpoise correction. Open shells are unrestricted, and so is a singlet where that lowers it. Each species has the spin that is lowest in ωB97M-V, which is the main method. ωB97M(2) is a double hybrid.", "CCSD(T)": "On restricted Hartree–Fock orbitals, in x2c-TZVPPall, plus MP2's change on going to x2c-QZVPPall with added diffuse functions. Hf to Hg instead have cc-pwCVTZ-PP and cc-pwCVQZ-PP, with core potentials. The valence is correlated, with any shells just under it, and the rest is frozen. It isn't extrapolated to a complete basis.", "thermal_terms": "An ideal gas at 1 bar, of rigid rotors with PBE0-D3(BJ)'s unscaled harmonic vibrations. The entropy of modes under about 100 cm⁻¹ is damped by Grimme's formula. Only one conformer counts, so entropies and free energies of floppy molecules are rough. All the methods share these terms, and the spin–orbit shift.", "charges_and_bond_orders": "Intrinsic charges and spin populations come from the DFT code's own form of intrinsic atomic orbitals, and bond orders are Wiberg–Mayer indices in similar orbitals.", "spin_orbit_coupling": "Only degenerate radicals' first-order lowering is counted, from their PBE0 orbitals, or for a free atom from the DFT code's built-in PBE atom."}, "check_against_measurements": "This reaction counts as unchecked, as the check had too few cases like it. On 30 measured exchange enthalpies (nearly all the mean, per ligand, of replacing all of a centre's halides, methyls or hydrides with HF or water), ωB97M-V is off by a mean of 5 kJ/mol (11%), and passes the marks that were set beforehand.", "check_of_the_search": "Of 139 random reactions that were searched again, with 2.5 times the effort and other random starts, 0 of 263 species and 2 of 32 saddles came out over 4 kJ/mol lower. The largest fall in a barrier was 41 kJ/mol (13%). The reaction enthalpies moved by a mean of 0.1 kJ/mol (0.04%). That leaves out 1 whose repeat hadn't ended.", "products_less_reactants": {"enthalpy_at_298_K_kJ_per_mol": {"ωB97M-V": -64.6, "PBE0-D3(BJ)": -68.6, "r²SCAN-D4": -69.4, "ωB97M(2)": -66.0, "CCSD(T)": -65.4}, "agreement": "The 5 values agree on its sign. They span 5 kJ/mol, or 7% of ωB97M-V's.", "its_parts_kJ_per_mol": {"ωB97M-V electronic energy": -72.2, "spin–orbit shift": 0.0, "PBE0-D3(BJ) zero-point energy": 7.4, "heating to 298 K": 0.2}, "PBE0-D3(BJ)_entropy_at_298_K_J_per_mol_K": 9, "ωB97M-V_Gibbs_energy_at_1_bar_kJ_per_mol": {"298 K": -67, "500 K": -69, "700 K": -70}, "D3(BJ)_dispersion's_part_of_PBE0's_value_kJ_per_mol": -1.4}, "barrier": {"path": "One step, in the reactant's spin, in which one molecule of the co-reactant binds to the centre, and passes a hydrogen to the leaving ligand's donor atom. No other mechanism was searched, and one may be faster. Any complex of the two reactants isn't calculated here. Where a Lewis acid meets a base such as NH3 or H2O, the barrier from their complex can be higher by 100 kJ/mol or more.", "search": "It's the lowest found in 16 tries with the learned potential OrbMol-v2, refined in PBE0-D3(BJ). Only the potential's own saddle, which lies close by, was followed downhill to both sides.", "check_against_measurements": "This kind of step is unchecked, as the check had no such case. A check on 9 measured activation energies (of β-hydride elimination from alkyls of B, Al and Ga, and of the decay of SiH4, Si2H6 and GeH4) missed its marks, as only 5 gave a saddle in PBE0. With ωB97M-V added for such saddles, 9 of the same cases give one, and ωB97M-V is off by a mean of 10 kJ/mol (6.3%), and most on Si2H6, whose saddle lies under its products. Its changes between like molecules are 83% off, and too few are clear for a verdict.", "from_the_separate_reactants_to_the_saddle_without_tunnelling": {"enthalpy_at_298_K_kJ_per_mol": {"ωB97M-V": 216.6, "PBE0-D3(BJ)": 198.8, "r²SCAN-D4": 197.5, "ωB97M(2)": 223.5, "CCSD(T)": 223.4}, "agreement": "The 5 values agree on its sign. They span 26 kJ/mol, or 12% of ωB97M-V's.", "its_parts_kJ_per_mol": {"ωB97M-V electronic energy": 217.1, "spin–orbit shift": 0.0, "PBE0-D3(BJ) zero-point energy": 3.9, "heating to 298 K": -4.4}, "PBE0-D3(BJ)_entropy_at_298_K_J_per_mol_K": -137, "ωB97M-V_Gibbs_energy_at_1_bar_kJ_per_mol": {"298 K": 257, "500 K": 286, "700 K": 313}, "D3(BJ)_dispersion's_part_of_PBE0's_value_kJ_per_mol": -14.9}, "saddle_in_PBE0-D3(BJ)": {"imaginary_wavenumber_cm⁻¹": 613, "breaking": [{"bond": "S–H", "length_Å": 1.872, "order": 0.24}, {"bond": "Si–C", "length_Å": 2.225, "order": 0.33}], "forming": [{"bond": "C–H", "length_Å": 1.253, "order": 0.52}, {"bond": "Si–S", "length_Å": 2.729, "order": 0.24}], "moving_hydrogen's_intrinsic_charge_e": 0.2, "centre's_intrinsic_charge_e": 1.25, "atoms_Å": "Si 0.000 0.000 0.000; C -1.173 -1.160 0.865; H -1.608 -1.861 0.150; H -1.983 -0.604 1.341; H -0.636 -1.752 1.606; C -0.959 1.628 -0.109; H -1.093 1.975 0.922; H -0.425 2.414 -0.648; H -1.953 1.521 -0.547; C 1.659 0.518 0.671; H 1.571 1.469 1.202; H 2.370 0.651 -0.146; H 2.060 -0.252 1.328; C -0.126 -0.082 -2.220; H -1.207 0.019 -2.256; H 0.188 -0.723 -3.049; H 0.376 0.877 -2.329; S 1.224 -2.369 -0.581; H 0.376 -0.974 -1.496; H 2.409 -1.897 -0.998"}}, "rates": {"method": "Transition-state theory for this one path, with no tunnelling or recrossing, for a free precursor molecule in 100 Pa of the co-reactant. It's capped where the step or its reverse would outrun the collisions of hard spheres 5 Å across. Where the two bind by over about 90 kJ/mol, most of the precursor can be held as their complex, and reacts more slowly than this. It's the forward rate alone, in the high-pressure limit, so a small molecule at a reactor's pressure can be far slower, and a surface far faster. The rates aren't checked against measurements, and an error of 10 kJ/mol changes one 8-fold at 300 °C. The methods share their entropies, whose error can be tenfold too, and isn't in the spread.", "200 °C": {"log10_of_the_rate_per_s": {"ωB97M-V": -21.1, "PBE0-D3(BJ)": -19.2, "r²SCAN-D4": -19.0, "ωB97M(2)": -21.9, "CCSD(T)": -21.9}, "spread_across_methods_in_powers_of_ten": 2.9, "in_ωB97M-V": {"set_by": "the saddle", "ΔH_kJ_per_mol": 217, "log10_of_the_prefactor_of_exp(−ΔH/RT)_per_s": 2.9}}, "300 °C": {"log10_of_the_rate_per_s": {"ωB97M-V": -16.9, "PBE0-D3(BJ)": -15.2, "r²SCAN-D4": -15.1, "ωB97M(2)": -17.5, "CCSD(T)": -17.5}, "spread_across_methods_in_powers_of_ten": 2.4, "in_ωB97M-V": {"set_by": "the saddle", "ΔH_kJ_per_mol": 218, "log10_of_the_prefactor_of_exp(−ΔH/RT)_per_s": 3.0}}, "400 °C": {"log10_of_the_rate_per_s": {"ωB97M-V": -13.9, "PBE0-D3(BJ)": -12.5, "r²SCAN-D4": -12.4, "ωB97M(2)": -14.4, "CCSD(T)": -14.4}, "spread_across_methods_in_powers_of_ten": 2.0, "in_ωB97M-V": {"set_by": "the saddle", "ΔH_kJ_per_mol": 219, "log10_of_the_prefactor_of_exp(−ΔH/RT)_per_s": 3.1}}}, "species": [{"species": "SiMe4", "name": "tetramethylsilane", "formula": "C4H12Si", "spin": "singlet", "starts_relaxed": {"by the learned potential": 16, "by DFT, until clearly higher": 1}, "in_PBE0-D3(BJ)": {"bonds_to_the_centre": [{"ligand": "Me", "count": 4, "distances_Å": {"Si–C": 1.875}, "bond_order": 0.89, "relaxed_force_constant_N_per_m": 283, "ligand's_intrinsic_charge_e": -0.3}], "angles_degrees": {"C–Si–C": [109]}, "centre's_charge_e": {"intrinsic": 1.2, "Bader": 2.85}, "dipole_moment_D": 0.0, "highest_filled_level_eV": -8.31, "orbital_gap_eV": 8.05, "zero_point_energy_kJ_per_mol": 386.2, "entropy_at_298_K_J_per_mol_K": 356, "strongest_harmonic_infrared_bands_[cm⁻¹,km/mol]": [[701, 35], [878, 372], [1272, 127], [3042, 24], [3127, 96]], "atoms_Å": "Si 0.000 0.000 0.000; C -0.855 -1.316 1.028; H -1.869 -1.500 0.667; H -0.923 -1.015 2.076; H -0.310 -2.262 0.988; C -0.970 1.602 0.102; H -1.040 1.956 1.133; H -0.495 2.389 -0.489; H -1.987 1.471 -0.275; C 1.735 0.277 0.657; H 1.714 0.607 1.698; H 2.259 1.040 0.077; H 2.325 -0.641 0.611; C 0.090 -0.564 -1.787; H -0.908 -0.733 -2.198; H 0.650 -1.497 -1.878; H 0.586 0.184 -2.411"}}, {"species": "H2S", "name": "hydrogen sulfide", "formula": "H2S", "smiles": "S", "spin": "singlet"}, {"species": "SiMe3(SH)", "name": "trimethyl(sulfanyl)silane", "formula": "C3H10SSi", "spin": "singlet", "starts_relaxed": {"by the learned potential": 24, "by DFT, until clearly higher": 1}, "in_PBE0-D3(BJ)": {"bonds_to_the_centre": [{"ligand": "Me", "count": 3, "distances_Å": {"Si–C": 1.867}, "bond_order": 0.9, "relaxed_force_constant_N_per_m": 290, "ligand's_intrinsic_charge_e": -0.27}, {"ligand": "SH", "count": 1, "distances_Å": {"Si–S": 2.159}, "bond_order": 0.93, "relaxed_force_constant_N_per_m": 221, "ligand's_intrinsic_charge_e": -0.27}], "angles_degrees": {"C–Si–C": [110, 111], "C–Si–S": [104, 110]}, "centre's_charge_e": {"intrinsic": 1.12, "Bader": 2.81}, "dipole_moment_D": 1.84, "highest_filled_level_eV": -7.05, "orbital_gap_eV": 6.68, "zero_point_energy_kJ_per_mol": 316.0, "entropy_at_298_K_J_per_mol_K": 384, "strongest_harmonic_infrared_bands_[cm⁻¹,km/mol]": [[464, 29], [638, 24], [862, 204], [871, 102], [1273, 84]], "atoms_Å": "Si 0.000 0.000 0.000; C -1.678 0.572 -0.585; H -2.416 0.513 0.218; H -2.033 -0.035 -1.420; H -1.626 1.611 -0.920; C 0.589 1.017 1.452; H -0.132 0.980 2.270; H 0.726 2.062 1.160; H 1.545 0.648 1.829; C 1.255 0.070 -1.383; H 2.222 -0.317 -1.056; H 0.925 -0.525 -2.236; H 1.402 1.101 -1.718; S -0.313 -2.047 0.611; H 0.961 -2.253 0.979"}}, {"species": "CH4", "name": "methane", "formula": "CH4", "smiles": "C", "spin": "singlet"}], "run_times": ["search over shapes, conformers and spins, with the learned potential OrbMol-v2, 4 runs (3 to 17 atoms): 15 to 28 s each on 4 vCPUs (AMD EPYC).", "PBE0-D3(BJ) relaxations and vibrations, in the DFT code (17 atoms): 22 s on 8 vCPUs (AMD EPYC).", "single points in four functionals, with PBE0's charges and bond orders, in the DFT code, 2 runs (17 to 20 atoms): 53 to 95 s each on 8 vCPUs (AMD EPYC).", "PBE0-D3(BJ) relaxations and vibrations, in the DFT code, 3 runs (3 to 15 atoms): 7 to 77 s each on 4 vCPUs (AMD EPYC).", "single points in four functionals, with PBE0's charges and bond orders, in the DFT code, 3 runs (3 to 15 atoms): 10 to 99 s each on 4 vCPUs (AMD EPYC).", "CCSD(T) in a triple-zeta basis, and MP2 in a quadruple-zeta one, in the DFT code, 3 runs (15 to 20 atoms): 42 to 241 s each on 16 vCPUs (AMD EPYC).", "CCSD(T) in a triple-zeta basis, and MP2 in a quadruple-zeta one, in the DFT code, 2 runs (3 to 5 atoms): 5 to 7 s each on 4 vCPUs (AMD EPYC).", "search for the saddle point, with the learned potential OrbMol-v2 (20 atoms): 142 s on 4 vCPUs (AMD EPYC).", "PBE0-D3(BJ) saddle search and vibrations, in the DFT code (20 atoms): 96 s on 8 vCPUs (AMD EPYC)."]}